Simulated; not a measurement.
{"formula": "RbYMnTe3", "space_group": "Cmcm", "property": "magnetocrystalline anisotropy and orbital moments", "method": {"name": "r²SCAN with spin–orbit coupling, in the projected form, by second variation", "program": "dft", "known_error": "On insulators with first-row d³ or high-spin d⁵ ions in our tests, it missed the measured anisotropy by up to 0.35 meV per magnetic atom. On eight of those in the DFT code, second variation missed by up to 0.13 meV, which was half of that crystal's measured value, and gave the wrong sign for one with a tiny anisotropy. r²SCAN has no unique form for spins that can tilt. On 60 random magnets with small cells, in the DFT code but with older PAW data and coarser k-meshes, the spin–orbit part in its multicollinear form, which we trust less, differed from the projected form's by a median of 21%, and had the other sign for 6. In the projected form, second variation came within 10% of self-consistent runs for 56 of the 58 of those that had both."}, "notes": ["In the calculated order, spins are opposed in all of the Mn–Mn pairs at 4.42 Å and in none at 5.96 Å. The real crystal's pattern can be another.", "The anisotropy is for 0 K, and includes the dipolar energy. We haven't tested the orbital moments against measurements.", "The remaining notes are on the crystal's structure and ground state.", "Without a U, the gap in r²SCAN+rVV10 of a compound with moments on an open d shell can be several times too narrow.", "With spin–orbit coupling a gap in r²SCAN+rVV10 is usually too narrow, so it needn't be nearer the real one than the gap without.", "r²SCAN+rVV10 can choose the wrong magnetic order, or give one to a crystal that really has none."], "caution": "The crystal's structure or ground state is in some doubt; see the notes after the results.", "structure": {"cell": {"a": 4.417, "b": 15.949, "c": 11.675}, "sites": [["Rb", "4c", 0, 0.2534, 0.25], ["Y", "4a", 0, 0, 0], ["Mn", "4c", 0, 0.5383, 0.25], ["Te", "4c", 0, 0.9353, 0.25], ["Te", "8f", 0, 0.3708, 0.5561]], "relaxed_in": "r²SCAN+rVV10", "starting_structure": "a calculated one, made by putting other elements into a structure from the Materials Project or the Crystallography Open Database and relaxing it with the learned potential PET-OMat"}, "values": {"anisotropy_constant_MJ_per_m3": 0.12, "anisotropy_energy_meV_per_magnetic_atom": 0.15, "easy_axis": "[−0.04 1 0]", "hard_axis": "c", "direction_is_clear_of_the_known_error": false, "orbital_moments_μB": {"spins along [−0.04 1 0]": {"Mn": 0.039}, "spins along [1 0 0]": {"Mn": 0.039}}}, "ground_state": {"method": "r²SCAN+rVV10", "program": "dft", "energy_above_hull_meV_per_atom": 0, "magnetic_order": "antiferromagnetic"}, "notes_on_the_results": {"notes": ["Spin–orbit coupling is added to the collinear state by second variation. In r²SCAN the spin moments within atomic spheres are Mn ±4.26 μB. Without spin–orbit coupling, and on a rough k-mesh, the gap is about 1.8 eV.", "The easiest direction comes out as [−0.04 1 0]. Spins along [1 0 0] cost 0.152 meV per magnetic atom more, and along c, the hardest, 0.684. The barrier between the first two is K = 0.118 MJ/m³, to within about 0.001 from the k-points and their smearing. In our tests on insulators semilocal functionals have missed by as much as this K, so which direction is easiest is in some doubt. The order has less symmetry than the crystal, and this is for the domain whose spins are reversed by the shortest step along [1 −1 0] and kept by that along [110].", "In meV per magnetic atom, the energy along [1 0 0] less that along [−0.04 1 0] is made of +0.113 from spin–orbit coupling in second variation and +0.039 from the dipolar fields between the atoms (without a sample's shape). Half the change in each element's spin–orbit energy is Rb −0.001, Y +0.007, Mn +0.061, Te +0.043. That splits what two elements cause together equally between them, and would add up to the first part if second order were exact.", "Orbital moments are means over a site's atoms, projected on orthogonalised (Löwdin) atomic orbitals, in second variation, and positive where parallel to the atom's spin.", "The dipolar part is summed over the spin density of the run without spin–orbit coupling. It leaves out each atom's field on itself, taking an atom to be all the points that lie nearest to it.", "In its projected form, r²SCAN sees the spin density only along the direction that is being tested, so a tilt of the spins away from that direction has no exchange field.", "The finest k-mesh has 96 points, with a smearing of 0.05 eV. The directions are compared by their free energies at that smearing. The PAW data and the cutoff, of 528 eV, are the defaults of the DFT code.", "The remaining notes are on the crystal's structure and ground state.", "The ground state's band edges weren't searched for again with spin–orbit coupling, so its gap with that may be too wide."]}, "run_times": {"this_property": ["r²SCAN single point (24 atoms, 12 k-points, spin-polarised): 16 s on 16 vCPUs (Intel Xeon).", "NumPy and SciPy, dipolar sum over the spin density: 12 s on 16 vCPUs (Intel Xeon).", "r²SCAN single point with force-theorem magnetic anisotropy, continued from the converged state, 2 runs (24 atoms, 12 k-points, spin-polarised): 44 s and 1.9 min (96-point k-mesh for the non-self-consistent bands) on 16 vCPUs (Intel Xeon).", "Together these used 50 vCPU-minutes."]}}